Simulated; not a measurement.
{"formula": "Na3LiCoTeO6", "space_group": "C2", "property": "relaxed structure and formation energy", "method": {"name": "r²SCAN+U (U = 2.3 eV on Co)", "program": "dft", "known_error": "On oxides and halides with a U in our tests, it missed measured formation enthalpies by 0.03 eV per atom and volumes by 1% on average. Its competing phases and elements may have used any of our builds. Put on one zero, their energies agreed within 0.13 meV per atom in nine of ten, but about one magnetic run in fifty ended in another state."}, "notes": ["A learned potential took the relaxation's first steps, and DFT finished it. No distortion of lower symmetry was looked for, except any that an order of spins or orbitals brings, so the crystal may be unstable against one.", "The values with spin–orbit coupling rest on a further run, with no atom moved and the spins started along c. All the others leave it out.", "The hull is built from a list of measured and predicted phases of these elements, in the same method. Most of those were relaxed by a learned potential and then loosely by DFT, which in a few left the potential's cell as it was.", "The energies of the metals with a U, and of O₂, F₂ and Cl₂, each have a shift that is fitted to measured formation enthalpies.", "A label such as Na1 counts that element's sites, in the structure's order.", "Our list of phases has no other structure of this formula, so none was compared.", "In our tests on oxides, the gap in r²SCAN with a U missed measured ones by 0.5 eV on average, and was about as often too wide as too narrow.", "r²SCAN+U can choose the wrong magnetic order, or give one to a crystal that really has none."], "caution": "Some of these results are doubtful; see the notes after them.", "structure": {"cell": {"a": 5.333, "b": 9.218, "c": 5.604, "beta": 108.81}, "sites": [["Na", "2a", 0, 0, 0], ["Na", "2a", 0, 0.3189, 0], ["Na", "2a", 0, 0.6717, 0], ["Li", "2b", 0, 0.1623, 0.5], ["Co", "2b", 0, 0.8307, 0.5], ["Te", "2b", 0, 0.4967, 0.5], ["O", "4c", 0.2139, 0.6504, 0.7068], ["O", "4c", 0.2254, 0.3462, 0.7062], ["O", "4c", 0.2334, 0.4932, 0.2959]], "relaxed_in": "r²SCAN+U (U = 2.3 eV on Co)", "before_relaxation": {"source": "a calculated one from the Open Quantum Materials Database", "space_group": "C2", "cell": {"a": 5.351, "b": 9.231, "c": 5.587, "beta": 108.83}, "sites": [["Na", "2a", 0, 0, 0], ["Na", "2a", 0, 0.3186, 0], ["Na", "2a", 0, 0.673, 0], ["Li", "2b", 0, 0.163, 0.5], ["Co", "2b", 0, 0.8317, 0.5], ["Te", "2b", 0, 0.4971, 0.5], ["O", "4c", 0.2159, 0.652, 0.7082], ["O", "4c", 0.2264, 0.3453, 0.7077], ["O", "4c", 0.2351, 0.4934, 0.2932]]}}, "values": {"formation_energy_eV_per_atom": -1.762, "energy_above_hull_meV_per_atom": 0, "band_gap_eV": 2.64, "gap_is_direct": false, "least_direct_gap_eV": 2.7, "density_g_per_cm3": 4.56, "volume_Å3_per_atom": 10.87, "magnetic_order": "ferromagnetic", "kind_of_order_is_decided_in_this_method": false, "net_moment_μB_per_formula_unit": 3.0, "formation_energy_with_spin_orbit_eV_per_atom": -1.757, "band_gap_with_spin_orbit_eV": 2.64, "dimensions_of_bonding": 3, "is_polar": true, "nearest_neighbours_Å": {"Te–O": 1.94, "Co–O": 2.13, "Li–O": 2.17, "Na–O": 2.29}, "neighbours": {"Na1, Na2 and Na3": "6 O at 2.29 to 2.51 Å [NaO₆ octahedron, angles 73 to 106°]", "Li": "6 O (2 at 2.17, 2 at 2.18 and 2 at 2.20 Å) [LiO₆ octahedron, angles 78 to 98°]", "Co": "6 O (4 at 2.13 and 2 at 2.14 Å) [CoO₆ octahedron, angles 78 to 97°]", "Te": "6 O (2 at 1.94 and 4 at 1.95 Å) [TeO₆ octahedron]", "O1, O2 and O3": "1 Te at 1.94 to 1.95 Å, 1 Co at 2.13 to 2.14 Å, 1 Li at 2.17 to 2.20 Å and 3 Na at 2.29 to 2.51 Å"}, "shortest_distances_of_other_pairs_Å": {"Na–Na": 2.94, "Li–Co": 3.06, "Na–Li": 3.15, "Na–Co": 3.16}, "lowest_mixture_of_other_formulas": [{"formula": "Na4CoTeO6", "space_group": "P2/c", "share_of_atoms": 0.75, "formation_energy_eV_per_atom": -1.712}, {"formula": "Li4CoTeO6", "space_group": "C2", "share_of_atoms": 0.25, "formation_energy_eV_per_atom": -1.882, "structure_is_from": "the Materials Project"}], "energy_above_that_mixture_meV_per_atom": -8}, "notes_on_the_results": {"notes": ["Another state ties with parallel spins, which are shown by convention.", "The lowest orders that were compared lie within 1 meV per magnetic atom of each other, so in this method the crystal would order only below about 10 K, if at all, unless other pairs of spins couple more strongly.", "Through its 6 O, each Na shares edges with 6 Na, 2 Li, 2 Co and 2 Te, and corners with 2 Li, 2 Co and 2 Te. Through its 6 O, Li shares edges with 6 Na, 3 Co and 3 Te, and corners with 6 Na. Through its 6 O, Co shares edges with 6 Na, 3 Li and 3 Te, and corners with 6 Na. Through its 6 O, Te shares edges with 6 Na, 3 Li and 3 Co, and corners with 6 Na.", "The formation energy is relative to bcc Na, bcc Li, Co's fitted energy, trigonal Te and O₂'s fitted energy.", "The magnetic order is undecided, since the lowest states are too close to rank with confidence.", "Occupations of the d shells' natural orbitals, out of 1 for each spin, with U = 2.3 eV on Co: Co, majority 1.00 × 5 and minority 0.99 × 2, 0.12 × 2, 0.04.", "The electrons with a U may settle in several states, and this is the lowest that a search found in this cell.", "The band gap runs from the top of the valence bands at the zone-boundary point k = (0, 0, 0.5) in the minority spin to the bottom of the conduction bands at Γ in the other. The least direct gap within one spin lies at Γ. Here k is in the reciprocal axes of the conventional cell."]}, "run_times": {"relaxation_and_ground_state": ["The learned potential PET-OMat, first guess at the structure, which DFT may not use (12 atoms): 11 s on 4 vCPUs (Intel Xeon).", "r²SCAN+U single point, 13 runs: from 10 s (12 atoms, 45 k-points, light settings) to 51 s (12 atoms, 84 k-points, spin-polarised) on 4 vCPUs (Intel Xeon), summing to 5.4 min.", "r²SCAN+U single point, 4 runs (spin-polarised): from 13 s (24 atoms, 32 k-points, light settings) to 53 s (12 atoms, 288 k-points) on 16 vCPUs (Intel Xeon), summing to 2.1 min.", "r²SCAN+U search for the lowest filling of the orbitals, 2 runs (12 atoms, 3×3×3 k-mesh, spin-polarised, light settings): 24 to 57 s each on 4 vCPUs (Intel Xeon).", "r²SCAN+U relaxation (12 atoms, 84 k-points, spin-polarised, 5 steps): 15 s on 16 vCPUs (Intel Xeon).", "r²SCAN+U single point with band energies, 2 runs (12 atoms, 288 k-points, spin-polarised): 20 s (bands at 20 k-points) and 33 s (bands at 151 k-points) on 16 vCPUs (Intel Xeon).", "r²SCAN+U single point with band energies (12 atoms, 45 k-points, bands at 15 k-points, spin-polarised): 17 s on 4 vCPUs (Intel Xeon).", "r²SCAN+U+SOC single point with band energies (12 atoms, 45 k-points, bands at 15 k-points): 12 s on 16 vCPUs (Intel Xeon).", "Together these used 84 vCPU-minutes."]}}